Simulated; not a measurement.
{"formula": "Rb2Cr4O13", "space_group": "P2_1/c", "property": "band gap", "method": {"name": "HSE06, without phonons or spin–orbit coupling, but for the values that name the coupling", "program": "dft", "known_error": "We have no test on chromates, and in our tests on 35 oxides of other early transition metals with wide gaps, HSE06 lay 1.0 eV above the measured edge of absorption on average."}, "notes": ["The chromate ion also absorbs light below this gap, by an excitation within the ion, so the gap is no edge of absorption.", "HSE06's band edges were sought on its k-mesh, at points where the ground state's bands lie at or near their edges, and where its own levels pointed to a narrower gap. So a place that symmetry doesn't fix is usually taken from those bands, and is only rough.", "Coordinates of k are in the reciprocal axes of the conventional cell."], "values": {"band_gap_eV": 3.29, "gap_type": "direct", "valence_top_at": "near k = (0.5, 0.33, 0)", "conduction_bottom_at": "near k = (0.5, 0.33, 0)", "least_direct_gap_eV": 3.29, "band_gap_with_spin_orbit_eV": 3.29}, "structure": {"cell": {"a": 17.518, "b": 7.745, "c": 9.498, "beta": 92.25}, "sites": [["Rb", "4e", 0.0631, 0.1636, 0.3145], ["Rb", "4e", 0.4314, 0.6463, 0.1907], ["Cr", "4e", 0.0918, 0.6879, 0.4492], ["Cr", "4e", 0.2443, 0.1722, 0.0879], ["Cr", "4e", 0.2525, 0.6398, 0.8224], ["Cr", "4e", 0.4154, 0.1893, 0.0329], ["O", "4e", 0.0201, 0.6837, 0.9296], ["O", "4e", 0.0829, 0.5362, 0.336], ["O", "4e", 0.0955, 0.6119, 0.6061], ["O", "4e", 0.1754, 0.682, 0.9201], ["O", "4e", 0.1725, 0.2055, 0.5689], ["O", "4e", 0.2408, 0.0696, 0.252], ["O", "4e", 0.2436, 0.0338, 0.9674], ["O", "4e", 0.2602, 0.7267, 0.1999], ["O", "4e", 0.3284, 0.6441, 0.9171], ["O", "4e", 0.3262, 0.2085, 0.5802], ["O", "4e", 0.4122, 0.156, 0.867], ["O", "4e", 0.4247, 0.0124, 0.1187], ["O", "4e", 0.4843, 0.1813, 0.574]], "relaxed_in": "r²SCAN", "starting_structure": "a measured one from the Crystallography Open Database"}, "ground_state": {"method": "r²SCAN", "program": "dft", "energy_above_hull_meV_per_atom": 20, "band_gap_eV": 2.12, "magnetic_order": "none"}, "notes_on_the_results": {"notes": ["The valence bands are as high at a point near k = (0.17, 0.23, 0), to within 0.01 eV.", "The conduction bands are as low at the zone-boundary point k = (0.5, 0.5, 0), to within 0.01 eV.", "Spin–orbit coupling doesn't change the gap in r²SCAN on this structure, and so is taken not to change HSE06's."]}, "run_times": {"this_property": ["HSE06 single point with band energies (76 atoms, 4 k-points, bands at 8 k-points): 2.3 min on 32 vCPUs (Intel Xeon).", "r²SCAN+SOC single point with band energies (76 atoms, 8 k-points, with a search for the band edges over many further k-points): 75 s on 16 vCPUs (AMD EPYC).", "Together these used 93 vCPU-minutes.", "Of these, the runs added for a study of the band edges with spin–orbit coupling (methods run: r²SCAN+SOC) used 20 vCPU-minutes.", "A calculation may also rest on runs that weren't added for it."]}}